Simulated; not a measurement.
{"formula": "ZnS2", "space_group": "Pa-3", "property": "elastic stiffness", "method": {"name": "r²SCAN, from the stresses under strains of about 1% with the atoms relaxed, at 0 K", "program": "dft", "known_error": "In our tests of r²SCAN on semiconductors and insulators without moments, the bulk modulus was typically 6% from the measured one (167 crystals), and the shear modulus 4%, mostly too high (57)."}, "notes": ["The constants are the independent ones, in Voigt's notation.", "The first three moduli are a polycrystal's, as Hill's means of Reuss's and Voigt's bounds, and they give the sound speeds and the Debye temperature. The hydrostatic bulk modulus is a single crystal's, in the limit of zero pressure. The minimum conductivity is Cahill's estimate of what vibrations alone would carry in the same solid fully disordered, at high temperature, and isn't the crystal's.", "An elastically stable crystal can still have unstable vibrations.", "The remaining notes are on the crystal's structure and ground state.", "The gap in r²SCAN is typically 20 to 30% too narrow, by our tests."], "structure": {"cell": {"a": 5.949}, "sites": [["Zn", "4a", 0, 0, 0], ["S", "8c", 0.3994, 0.3994, 0.3994]], "relaxed_in": "r²SCAN", "starting_structure": "a calculated one from the Materials Project"}, "values": {"bulk_modulus_GPa": 80.8, "shear_modulus_GPa": 40.9, "young_modulus_GPa": 105, "poisson_ratio": 0.28, "elastically_stable": true, "elastic_constants_GPa": {"C11": 117, "C12": 62.5, "C44": 53.4}, "density_g_per_cm3": 4.09, "hydrostatic_bulk_modulus_GPa": 80.8, "bulk_modulus_bounds_GPa": [80.8, 80.8], "shear_modulus_bounds_GPa": [38.7, 43.0], "universal_anisotropy_index": 0.55, "bulk_over_shear_modulus": 1.98, "young_moduli_along_x_y_z_GPa": [73.8, 73.8, 73.8], "linear_compressibilities_along_x_y_z_per_TPa": [4.13, 4.13, 4.13], "longitudinal_sound_speed_km_per_s": 5.75, "transverse_sound_speed_km_per_s": 3.16, "mean_sound_speed_km_per_s": 3.53, "debye_temperature_K": 404, "minimum_lattice_thermal_conductivity_W_per_m_K": 1.0}, "ground_state": {"method": "r²SCAN", "program": "dft", "energy_above_hull_meV_per_atom": 145, "magnetic_order": "none"}, "run_times": {"this_property": ["r²SCAN relaxation in a fixed cell for the elastic constants, 2 runs (12 atoms, 5×5×5 k-mesh): 9 s (3 steps) and 12 s (4 steps) on 16 vCPUs (AMD EPYC)."]}}